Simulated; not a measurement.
{"material": "amorphous Nb₀.₅Sc₀.₅O₁.₂₂N₀.₅₂ on GaN", "family": "amorphous insulators on GaN and silicon carbide", "design": {"channel": "GaN", "host": "Sc", "guest": "Nb", "share": 0.5, "nitrogen": 0.3}, "what": "one cell of amorphous Nb₀.₅Sc₀.₅O₁.₂₂N₀.₅₂", "formula": "Nb19Sc19N20O46", "method": "Quenched from the melt with the learned potential PET-MAD, which also gave the vibrations, and relaxed with its cell in r²SCAN (our DFT code). The gap with vibrations is from one snapshot, so its difference from the gap at rest is noisy. A gap is at Γ. It passes over one filled level for every 20 anions, and up to as many empty ones that are spread over fewer than ten atoms. The optical permittivity is from r²SCAN in VASP.", "check_against_measurements": {"summary": "Barriers for holes were compared with 18 photoemission values from three groups, mostly of simple oxides on GaN. A change of insulator within one group's values was 0.63 eV off, against 1.03 eV for predicting no change, but among the metal oxides alone it was hardly better than predicting no change. Barriers for electrons failed the same check (1.6 eV off, no better than no change), and oxynitrides, the interface's own dipole and the other properties are unchecked.", "properties": {"barrier for holes": {"bar": "missed, with an error in a change of 0.63 eV, where 0.5 was allowed and predicting no change gives 1.03", "least_change_taken_as_resolved": "0.65 eV"}}, "failed": {"barrier for electrons": "an error in a change of 1.63 eV, against a bar of 0.50 and 1.60 for predicting no change"}}, "caveats": ["The hybrid's gaps of these glasses can miss those of real films by about 2 eV either way. Silica's is 9.9 eV against a measured 8.9 (Afanas'ev and Stesmans, 2000), and MgO's barriers on GaN are 2.3 eV for holes and 0.1 for electrons, against a measured 1.2 and 2.8 (Supardan and colleagues, 2019)."], "caution": "Some of these results are doubtful; see the notes after them.", "quench_ps": 13.8, "partly_crystallised": false, "gap_ev": {"r2scan": 2.719, "hse06": 3.551, "dielectric_dependent_pbe0": 3.867, "dielectric_dependent_pbe0_with_vibrations": 3.624}, "cations": {"Nb": {"anions_around": 5.474, "median_bond_angstrom": 1.973}, "Sc": {"anions_around": 5.684, "median_bond_angstrom": 2.127}}, "largest_force_left_ev_angstrom": 0.017, "structure_from_learned_potential": {"lattice_angstrom": [[11.407, 0.0, 0.0], [0.0, 11.407, 0.0], [0.0, 0.0, 11.407]], "sites_fractional": [["N", 0.385, 0.3448, 0.9335], ["O", 0.2042, 0.8894, 0.8845], ["Nb", 0.3446, 0.8327, 0.2016], ["O", 0.3849, 0.504, 0.3684], ["Nb", 0.2056, 0.8673, 0.49], ["Sc", 0.1197, 0.6084, 0.5715], ["O", 0.7528, 0.7713, 0.6965], ["N", 0.9353, 0.8185, 0.8932], ["Sc", 0.3956, 0.3114, 0.3671], ["O", 0.7608, 0.215, 0.1804], ["O", 0.0619, 0.6973, 0.7049], ["O", 0.0085, 0.0319, 0.7927], ["Sc", 0.6077, 0.9084, 0.9643], ["O", 0.1524, 0.3049, 0.1005], ["O", 0.4546, 0.8993, 0.0671], ["Nb", 0.0706, 0.3373, 0.6633], ["Nb", 0.7208, 0.6736, 0.5535], ["N", 0.9187, 0.324, 0.722], ["Sc", 0.3914, 0.0711, 0.0822], ["O", 0.8424, 0.9638, 0.319], ["Sc", 0.6246, 0.6757, 0.1314], ["O", 0.4384, 0.3636, 0.1878], ["Nb", 0.8404, 0.6687, 0.9492], ["Nb", 0.7195, 0.9318, 0.6547], ["O", 0.3655, 0.0725, 0.7585], ["Sc", 0.8977, 0.8468, 0.4356], ["O", 0.0282, 0.5393, 0.2723], ["O", 0.8002, 0.1596, 0.4967], ["Sc", 0.6442, 0.4764, 0.4032], ["O", 0.4041, 0.8132, 0.751], ["N", 0.294, 0.7984, 0.364], ["Sc", 0.4053, 0.6697, 0.4373], ["O", 0.039, 0.9582, 0.0642], ["Nb", 0.1182, 0.1711, 0.4096], ["O", 0.898, 0.9416, 0.591], ["N", 0.5757, 0.6374, 0.4883], ["Sc", 0.38, 0.0392, 0.3807], ["Nb", 0.4003, 0.525, 0.1943], ["O", 0.2245, 0.7676, 0.1234], ["N", 0.6368, 0.3575, 0.0756], ["O", 0.6798, 0.8201, 0.2119], ["Nb", 0.7443, 0.4064, 0.7202], ["Nb", 0.2282, 0.2918, 0.9443], ["N", 0.571, 0.1261, 0.0551], ["Nb", 0.9257, 0.5199, 0.3935], ["O", 0.4264, 0.1599, 0.2455], ["N", 0.0552, 0.2011, 0.5607], ["Nb", 0.6585, 0.9201, 0.3353], ["N", 0.7562, 0.5057, 0.5916], ["O", 0.0138, 0.6314, 0.0147], ["N", 0.1907, 0.0228, 0.4247], ["N", 0.9391, 0.1628, 0.9977], ["Sc", 0.926, 0.331, 0.9213], ["Sc", 0.0773, 0.4789, 0.1106], ["O", 0.7565, 0.2748, 0.8868], ["O", 0.165, 0.2472, 0.781], ["N", 0.861, 0.5423, 0.849], ["O", 0.6113, 0.4611, 0.8204], ["O", 0.2914, 0.9921, 0.2083], ["Sc", 0.9948, 0.8631, 0.7181], ["N", 0.7625, 0.0006, 0.9882], ["O", 0.5922, 0.9242, 0.7838], ["N", 0.7875, 0.5966, 0.1006], ["Sc", 0.6137, 0.1893, 0.5031], ["Nb", 0.7343, 0.1681, 0.0139], ["N", 0.1742, 0.904, 0.667], ["O", 0.4912, 0.5622, 0.0413], ["O", 0.2032, 0.67, 0.8803], ["O", 0.782, 0.0527, 0.7437], ["O", 0.913, 0.3963, 0.088], ["Sc", 0.1911, 0.0529, 0.8065], ["N", 0.8482, 0.6665, 0.434], ["Nb", 0.9255, 0.9923, 0.9447], ["Nb", 0.4507, 0.9639, 0.6836], ["O", 0.0899, 0.4164, 0.9242], ["Nb", 0.5775, 0.2366, 0.2058], ["N", 0.8098, 0.4221, 0.3299], ["Nb", 0.2448, 0.7763, 0.7573], ["O", 0.4511, 0.6891, 0.2298], ["O", 0.6467, 0.0924, 0.3295], ["O", 0.4934, 0.9147, 0.3259], ["Sc", 0.8312, 0.1365, 0.3265], ["O", 0.0634, 0.7781, 0.4757], ["O", 0.0099, 0.1593, 0.2814], ["Sc", 0.0822, 0.1349, 0.1074], ["O", 0.6622, 0.2893, 0.6458], ["O", 0.0274, 0.4586, 0.5159], ["O", 0.4312, 0.1775, 0.4791], ["N", 0.7096, 0.8569, 0.4858], ["Sc", 0.0601, 0.5697, 0.8401], ["O", 0.3796, 0.9289, 0.5391], ["N", 0.585, 0.3117, 0.3651], ["Nb", 0.7679, 0.4446, 0.1597], ["O", 0.1497, 0.4852, 0.6978], ["O", 0.2749, 0.6936, 0.5786], ["Nb", 0.5292, 0.4225, 0.9576], ["O", 0.679, 0.7476, 0.9675], ["O", 0.2216, 0.2876, 0.3749], ["N", 0.2372, 0.1282, 0.9804], ["Sc", 0.1054, 0.7907, 0.9987], ["O", 0.617, 0.531, 0.2416], ["O", 0.5858, 0.027, 0.5926], ["Sc", 0.8954, 0.1355, 0.6404], ["O", 0.2522, 0.525, 0.1434]]}, "structure_after_r2scan": {"lattice_angstrom": [[11.486, 0.177, -0.067], [0.177, 11.421, 0.173], [-0.067, 0.173, 11.21]], "sites_fractional": [["N", 0.3851, 0.3365, 0.9379], ["O", 0.201, 0.876, 0.8877], ["Nb", 0.3444, 0.8463, 0.201], ["O", 0.3742, 0.509, 0.3656], ["Nb", 0.2093, 0.8737, 0.4946], ["Sc", 0.1217, 0.6137, 0.5668], ["O", 0.7068, 0.7715, 0.6887], ["N", 0.934, 0.8129, 0.8959], ["Sc", 0.3883, 0.3168, 0.3674], ["O", 0.7618, 0.2186, 0.1835], ["O", 0.0663, 0.698, 0.7038], ["O", 0.0171, 0.0264, 0.8023], ["Sc", 0.6159, 0.9161, 0.9856], ["O", 0.1597, 0.292, 0.1063], ["O", 0.4472, 0.9102, 0.063], ["Nb", 0.0697, 0.3392, 0.6614], ["Nb", 0.7087, 0.6849, 0.5402], ["N", 0.9251, 0.3434, 0.7307], ["Sc", 0.3955, 0.0803, 0.0818], ["O", 0.8387, 0.9605, 0.3015], ["Sc", 0.6202, 0.6731, 0.1259], ["O", 0.438, 0.3739, 0.1869], ["Nb", 0.8365, 0.6727, 0.9457], ["Nb", 0.7226, 0.9332, 0.6468], ["O", 0.3676, 0.0643, 0.7635], ["Sc", 0.9005, 0.8394, 0.4243], ["O", 0.0288, 0.5411, 0.2672], ["O", 0.7904, 0.1261, 0.4985], ["Sc", 0.6485, 0.4743, 0.4052], ["O", 0.4085, 0.8029, 0.7638], ["N", 0.3013, 0.8122, 0.3653], ["Sc", 0.4004, 0.6711, 0.4359], ["O", 0.0464, 0.9414, 0.0741], ["Nb", 0.1133, 0.1788, 0.4165], ["O", 0.889, 0.8952, 0.5913], ["N", 0.5719, 0.6387, 0.474], ["Sc", 0.3837, 0.0434, 0.3924], ["Nb", 0.3917, 0.5343, 0.1898], ["O", 0.2304, 0.7698, 0.1281], ["N", 0.6341, 0.3593, 0.0728], ["O", 0.6631, 0.8364, 0.1784], ["Nb", 0.7533, 0.4304, 0.7309], ["Nb", 0.2284, 0.2856, 0.9454], ["N", 0.5755, 0.1247, 0.0588], ["Nb", 0.9249, 0.5228, 0.3875], ["O", 0.4252, 0.1688, 0.2473], ["N", 0.0276, 0.2109, 0.5562], ["Nb", 0.6569, 0.9272, 0.3153], ["N", 0.7498, 0.5149, 0.59], ["O", 0.0119, 0.6192, 0.0117], ["N", 0.1969, 0.0341, 0.4376], ["N", 0.9583, 0.1525, 0.0062], ["Sc", 0.9362, 0.3158, 0.9297], ["Sc", 0.0771, 0.4681, 0.1116], ["O", 0.7681, 0.2696, 0.8892], ["O", 0.1646, 0.2415, 0.778], ["N", 0.8483, 0.5487, 0.8383], ["O", 0.6025, 0.4537, 0.8132], ["O", 0.2786, 0.007, 0.2007], ["Sc", 0.0003, 0.8664, 0.7245], ["N", 0.7715, 0.0036, 0.9941], ["O", 0.5963, 0.9391, 0.799], ["N", 0.7873, 0.5942, 0.1006], ["Sc", 0.615, 0.1889, 0.5094], ["Nb", 0.7326, 0.165, 0.0192], ["N", 0.1793, 0.901, 0.669], ["O", 0.4851, 0.5665, 0.0345], ["O", 0.2028, 0.6565, 0.8829], ["O", 0.7976, 0.0398, 0.7394], ["O", 0.9134, 0.3904, 0.0888], ["Sc", 0.194, 0.0474, 0.8074], ["N", 0.8471, 0.6673, 0.4257], ["Nb", 0.9353, 0.9927, 0.9544], ["Nb", 0.4571, 0.9538, 0.6982], ["O", 0.0917, 0.4099, 0.9256], ["Nb", 0.5751, 0.2438, 0.2111], ["N", 0.8116, 0.4184, 0.3326], ["Nb", 0.2498, 0.7681, 0.763], ["O", 0.4484, 0.6929, 0.2251], ["O", 0.6442, 0.0969, 0.3255], ["O", 0.4913, 0.9277, 0.3102], ["Sc", 0.8359, 0.1298, 0.3269], ["O", 0.0725, 0.7837, 0.4651], ["O", 0.0124, 0.1525, 0.2844], ["Sc", 0.1065, 0.1117, 0.1183], ["O", 0.7049, 0.2842, 0.6421], ["O", 0.0277, 0.4673, 0.5147], ["O", 0.4335, 0.1834, 0.484], ["N", 0.7042, 0.8583, 0.4672], ["Sc", 0.0588, 0.5661, 0.8365], ["O", 0.3895, 0.926, 0.544], ["N", 0.5831, 0.3139, 0.3678], ["Nb", 0.7678, 0.4412, 0.159], ["O", 0.151, 0.4835, 0.6955], ["O", 0.2785, 0.6916, 0.582], ["Nb", 0.5212, 0.424, 0.9559], ["O", 0.6793, 0.7469, 0.9613], ["O", 0.2162, 0.2959, 0.3899], ["N", 0.2397, 0.1213, 0.9766], ["Sc", 0.1064, 0.7747, 0.0041], ["O", 0.6188, 0.53, 0.2394], ["O", 0.5854, 0.0257, 0.5933], ["Sc", 0.8558, 0.1816, 0.6498], ["O", 0.2461, 0.5269, 0.134]]}, "notes_on_the_results": {"known_limit": "Against 12 measured cases on GaN and SiC, ten of this method's conduction edges were within about 0.8 eV, as often high as low. MgO's was about 3 eV too low, and that of an oxide of Al and Ti 1.5 eV too high. So a change in the barrier for electrons between insulators was no better than predicting none. "}, "run_times": ["r²SCAN and HSE06 on the channel's crystal in our DFT code (4 atoms): 11 s on 16 vCPUs (Intel Xeon).", "melt, quench and vibrations of the glass with PET-MAD, 6 runs (104 atoms): 2,026 to 2,110 s each on 4 vCPUs (AMD EPYC).", "r²SCAN relaxation of the glass in our DFT code, 6 runs (104 atoms): 178 to 397 s each on 16 vCPUs (AMD EPYC, Intel Xeon).", "levels of the glass in our DFT code, once with HSE06 and twice with dielectric-dependent PBE0, 6 runs (104 atoms): 234 to 403 s each on 16 vCPUs (AMD EPYC, Intel Xeon).", "melt and quench of the insulator on the channel with PET-MAD, 10 runs (291 atoms): 826 to 1,740 s each on 16 vCPUs (AMD EPYC, Intel Xeon).", "r²SCAN relaxation of the stack in our DFT code, 10 runs (381 atoms): 379 to 736 s each on 16 vCPUs (AMD EPYC, Intel Xeon)."]}